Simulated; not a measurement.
{"property": "core-level binding energies and their shifts (XPS)", "surface": "amorphous Al₂O₃ with 7.2 OH per nm²", "species": "HNEt2 (diethylamine), adsorbed whole. Its N is bonded to 1 Al of the surface.", "structure_from": "r²SCAN+rVV10 in our DFT code relaxed it, after a search with a learned potential. It's the lowest structure found in which the adsorbate stays whole, and its reactions, which may lead lower, weren't searched for. In that functional it lies at -1.46 eV from the clean slab and the free adsorbate.", "series": ["Core levels after adsorption of the secondary amines on amorphous Al₂O₃ with 7.2 OH per nm², changing the alkyl groups", "Core levels after adsorption of HNEt2 on hydroxylated amorphous oxides, changing the oxide"], "slab": "The slab was cut from a glass that the learned potential PET-MAD-S 1.6 quenched from the melt, and that r²SCAN+rVV10 relaxed to zero stress. Its lower part is held, and carries three split water molecules. That potential placed the water, and annealed the slab, and r²SCAN+rVV10 then chose among several forms. Here its cell has 36 Al, 61 O, 25 H, 4 C and N in all, on 1.11 nm², which makes 0.90 of the added species per nm². This is one patch of 1.1 nm² of one glass, whose sites differ from each other and from other patches'. The clean face is metastable, as a rearranged form of a slab of 111 atoms lies about 1.0 eV lower in r²SCAN+rVV10.", "definition": "A binding energy is the energy that takes one electron out of that atom's core shell, with the other electrons relaxed and the nuclei held, as in the main line of an X-ray photoelectron spectrum (XPS). It counts from the clean face's vacuum level, with the substrate's own lines held where they are on the clean face, as spectra are aligned in practice. A measured spectrum counts from the sample's Fermi level, and so lies several eV lower, so it's the distances between the lines here, the substrate's included, that compare with one. A shift is this line less the other, so that a positive one is a higher binding energy. Its initial-state part is the change in the depth of the shell's Kohn–Sham level without a hole, and its final-state part is the rest, which is negative where the hole is better screened. Satellites, multiplets and vibrations are left out.", "method": "Plane-wave PAW DFT in VASP 6.6.1, in r²SCAN, HSE06 and PBEsol, all on that one structure, with a cutoff of 450 eV, real-space projectors, Gaussian smearing of 0.05 eV, the Γ point, and the Coulomb kernel cut off across the vacuum. The PAW files are Al_GW, O, H, C and N_GW. Each energy is the difference of two self-consistent total energies, with and without the hole (ΔSCF). The hole is spherical and has no spin, and the rest of the core is frozen. The runs have no spin. The electron leaves the slab. Our own classical correction turns the thin slab, with a hole in every cell, into a thick solid with one hole. It treats the hole as a charge in a layered dielectric (after Komsa and Pasquarello, Phys. Rev. Lett. 110, 095505, 2013), whose permittivity is the slab's own answer to a field in r²SCAN. With a hole the bands' fillings are held, with few or no empty bands, so VASP's warnings of too few bands and of their order are expected. The energy is minimised until a step gains under 3 meV, or for at most 16 steps (twice, if those still gain over 30), in PBEsol from the ground state's orbitals, and then in each other functional from the last one's. That aims at the state which grows out of the ground state, though where the hole pulls an empty level down, electrons can drift into it. Charges are Bader's, from critic2, and count the hole's own. They're only a rough guide to a shift, since a hole makes its atom's basin swell, and the border between two atoms of one element moves easily. So a species' gain of Bader electrons overstates what the hole draws from the slab, most of all where its atom is bonded to the surface. A bond here is a distance within about 0.4 Å of the sum of two covalent radii.", "scale": "The calculation gives only differences, so each functional is made to match one measured line of each element, which no shift depends on: N 1s at 405.52 eV in NH3 gas (as given by Jana and Herbert, 2023); C 1s at 290.84 eV in CH4 gas (as given by Wang and Chong, 2025); Al 2p3/2 at 72.7 eV from the Fermi level in aluminium (as given by Preobrajenski et al., 2021), with HSE06 made to match r²SCAN on AlCl3 gas instead; O 1s at 539.9 eV in H2O gas (as given by Ozaki et al., 2016). ", "known_errors": "Our lab check was on OH, water and small molecules on oxides, half of them on TiO₂. r²SCAN missed 14 measured shifts between two lines of one element in one sample by 0.30 eV on average, or 11% of their mean size (HSE06 by 0.31 eV and PBEsol by 0.29 eV), and by 1.1 at most, and had the right sign in 14 of the 14 of 0.2 eV or more. It missed 4 distances between lines of unlike elements by 0.34 eV on average, or 0.16% (HSE06 by 0.26 eV and PBEsol by 0.53 eV), and by 0.5 at most. That met our own marks. The scale of Al is set in a metallic crystal, and carries over to other materials less well. On such scales r²SCAN's binding energies of gases were off from measurements by -0.1 to +0.1 eV for Sn, -1.2 to -0.3 eV for Ti, -1.1 to -0.3 eV for Cr, +0.3 to +0.4 eV for Fe and +0.2 to +0.9 eV for Co (at most 0.3%), and no other element was tested. A distance between such a line and another element's has that error too, and shifts between like compounds should be surer. On the molecules by which we chose the PAW files, r²SCAN's shifts differed on average from those of all-electron PySCF, whose whole core relaxes, by 0.04 eV for N (1%; 8 molecules; 0.02 eV in the final-state part alone), 0.05 eV for C (1%; 10 molecules; 0.03 eV in the final-state part alone), 0.15 eV for Al (6%; 6 molecules; 0.09 eV in the final-state part alone) and 0.03 eV for O (2%; 8 molecules; 0.05 eV in the final-state part alone). In tests on a few insulators and semiconductors, a line moved by 0.03 eV on average and 0.16 at most with the holes twice as far apart, at the same coverage (21 holes, in PBEsol); by 0.03 eV on average and 0.10 at most with a thicker slab (9 holes, in PBEsol); by 0.01 eV on average and 0.08 at most with a finer k-mesh (15 holes, in PBEsol); by 0.03 eV on average and 0.13 at most with a cutoff of 600 eV and exact projectors (9 holes, in r²SCAN). Between our thin slabs of one compound, the distance of the substrate's own lines from each other varies by up to about 0.4 eV (0.7 in SrTiO₃). No shift of a surface species from a free molecule was checked against measurements, and such a one also has the error of the face's vacuum level. The lines are for this coverage, and include the field of the species in the other cells. In three PBEsol tests outside metals, a quarter of the coverage moved a line by 0.14 to 0.37 eV, or 14 to 27% of the species' change to the vacuum level. A line also depends on its structure: bonds 0.02 Å shorter moved one molecule's Hf 4f by 0.22 eV.", "substrate": {"about": "Its own lines are of a hole on one atom near the clean slab's middle, which is only 5 Å under its outermost atoms, moved by their initial-state shifts to the mean of that element's atoms there.", "binding_energy_eV": {"Al 2p3/2": {"r²SCAN": 79.2, "HSE06": 79.16, "PBEsol": 78.93}, "O 1s": {"r²SCAN": 536.03, "HSE06": 535.99, "PBEsol": 536.04}}, "standard_deviation_of_those_atoms'_levels_in_r²SCAN_eV": {"Al": 0.38, "O": 0.44}, "electronic_permittivity_in_the_slab's_middle_in_r²SCAN": 2.8, "change_of_the_vacuum_level_from_the_clean_face's_in_r²SCAN_eV": -0.74}, "lines": [{"line": "N 1s", "atom": "N1", "which_is": "N in HNEt2, bonded to H and 2 C, and to Al of the surface", "atoms_like_it_with_itself": 1, "bond_lengths_ang": {"H": [1.02], "C": [1.49, 1.5], "surface Al": [2.08]}, "height_over_the_clean_face's_outermost_heavy_atom_ang": 0.1, "binding_energy_eV": {"r²SCAN": 405.64, "HSE06": 405.74, "PBEsol": 405.67}, "shifts": [{"from": "free HNEt2's N bonded to H and 2 C", "eV": {"r²SCAN": 1.2, "HSE06": 1.27, "PBEsol": 1.13}, "initial-state_part_in_r²SCAN_eV": 2.31, "final-state_part_in_r²SCAN_eV": -1.11}], "in_r²SCAN": {"bader_charge_without_and_with_the_hole_e": [-1.25, -1.23], "species'_gain_of_bader_electrons_with_the_hole": 0.11, "correction_for_the_hole's_images_already_included_eV": 3.03}}, {"line": "C 1s", "atom": "C2", "which_is": "C in HNEt2, bonded to 2 H, N and C", "atoms_like_it_with_itself": 2, "bond_lengths_ang": {"H": [1.09, 1.1], "N": [1.5], "C": [1.51]}, "height_over_the_clean_face's_outermost_heavy_atom_ang": 1.1, "binding_energy_eV": {"r²SCAN": 291.53, "HSE06": 291.59, "PBEsol": 291.47}, "shifts": [{"from": "free HNEt2's C bonded to 2 H, N and C", "eV": {"r²SCAN": 0.28, "HSE06": 0.32, "PBEsol": 0.18}, "initial-state_part_in_r²SCAN_eV": 1.2, "final-state_part_in_r²SCAN_eV": -0.92}], "in_r²SCAN": {"bader_charge_without_and_with_the_hole_e": [0.32, -0.78], "species'_gain_of_bader_electrons_with_the_hole": 0.09, "range_of_the_like_atoms'_initial-state_shifts_from_this_one_eV": [0.0, 0.13], "correction_for_the_hole's_images_already_included_eV": 3.12}}, {"line": "C 1s", "atom": "C3", "which_is": "C in HNEt2, bonded to 3 H and C", "atoms_like_it_with_itself": 2, "bond_lengths_ang": {"H": [1.09, 1.09, 1.09], "C": [1.51]}, "height_over_the_clean_face's_outermost_heavy_atom_ang": 1.3, "binding_energy_eV": {"r²SCAN": 290.38, "HSE06": 290.41, "PBEsol": 290.32}, "shifts": [{"from": "free HNEt2's C bonded to 3 H and C", "eV": {"r²SCAN": -0.17, "HSE06": -0.14, "PBEsol": -0.25}, "initial-state_part_in_r²SCAN_eV": 0.7, "final-state_part_in_r²SCAN_eV": -0.87}], "in_r²SCAN": {"bader_charge_without_and_with_the_hole_e": [0.01, -1.1], "species'_gain_of_bader_electrons_with_the_hole": 0.08, "range_of_the_like_atoms'_initial-state_shifts_from_this_one_eV": [0.0, 0.2], "correction_for_the_hole's_images_already_included_eV": 3.15}}, {"line": "Al 2p3/2", "atom": "Al4", "which_is": "surface Al bonded to 5 O, and to N of the species", "atoms_like_it_with_itself": 1, "bond_lengths_ang": {"O": [1.83, 1.88, 1.88, 1.97, 2.2], "species N": [2.08]}, "height_over_the_clean_face's_outermost_heavy_atom_ang": -1.8, "binding_energy_eV": {"r²SCAN": 79.78, "HSE06": 79.76, "PBEsol": 79.49}, "shifts": [{"from": "the substrate's own line", "eV": {"r²SCAN": 0.59, "HSE06": 0.61, "PBEsol": 0.55}, "initial-state_part_in_r²SCAN_eV": 0.55, "final-state_part_in_r²SCAN_eV": 0.04}], "in_r²SCAN": {"bader_charge_without_and_with_the_hole_e": [2.51, 2.91], "correction_for_the_hole's_images_already_included_eV": 2.78}}], "agreement_of_the_functionals": {"shifts_whose_sign_they_agree_on": 4, "shifts_whose_sign_they_disagree_on": 0, "their_mean_span": "0.11 eV, or 19% of the shifts' mean size"}, "clean_face's_top_atoms'_binding_energies_in_r²SCAN_eV": ["Al bonded to 5 O, 1.4 Å deep: 79.40", "Al bonded to 5 O, 3.2 Å deep: 79.84", "Al bonded to 6 O, 2.8 Å deep: 79.67", "Al bonded to 4 O, 3.0 Å deep: 79.31"], "structure": {"about": "In Å, with z along the outward normal. The atoms with lines are numbered, and the rest of the species and the slab's nearest atoms follow.", "cell_ang": [[10.363, 0.0, 0.0], [-0.074, 10.699, 0.0], [0.0, 0.0, 24.0]], "atoms": ["N1 0.00 0.00 0.00", "C2 0.83 -0.79 0.97", "C3 2.24 -0.27 1.12", "Al4 0.60 -0.07 -1.99", "C -1.45 -0.16 0.31", "C -1.93 -1.60 0.31", "H 2.80 -0.36 0.19", "H 2.25 0.78 1.43", "H 2.74 -0.86 1.89", "H 0.85 -1.82 0.63", "H 0.32 -0.76 1.94", "H 0.20 0.98 0.19", "H -2.01 0.43 -0.42", "H -1.64 0.29 1.29", "H -3.01 -1.62 0.43", "H -1.70 -2.09 -0.64", "H -1.50 -2.17 1.13", "O 1.67 -1.55 -2.01", "O 1.95 1.14 -1.51", "O -0.94 -0.99 -2.54", "O -0.52 1.46 -2.55", "O 1.62 0.26 -3.91", "H 1.71 2.01 -1.14", "H -0.13 -3.87 -0.60", "H 3.91 -2.71 -0.02", "O -3.48 0.86 -2.57", "H -4.03 2.13 -0.17", "Al -1.83 0.44 -3.12", "O 3.13 -3.26 -0.11", "O -1.88 -3.77 -2.93", "Al 2.57 -1.33 -3.62", "O 0.65 -4.15 -1.09", "Al 2.21 -3.20 -1.58", "Al 2.97 1.31 -3.03", "O 1.48 3.73 -0.62", "Al -0.93 -2.34 -3.68", "O -3.95 2.89 -0.75", "Al 0.08 2.78 -3.55", "O 3.91 -0.22 -2.92", "O 6.01 -1.95 -2.63", "O 0.73 -2.55 -4.23"]}, "run_times": ["the ground state of a slab in VASP, in PBEsol and then r²SCAN and then HSE06, with its answer to a field (127 atoms): 656 s on 16 vCPUs (AMD EPYC).", "a core hole of a slab in VASP, in PBEsol and then r²SCAN and then HSE06, 4 runs (127 atoms): 381 to 584 s each on 16 vCPUs (AMD EPYC)."]}